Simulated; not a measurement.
{"formula": "Au8SnSb2", "space_group": "P-1", "property": "electric field gradients and quadrupole couplings", "method": {"name": "r²SCAN", "program": "dft", "known_error": "These runs use's own PAW data, which differ from the ground state's."}, "notes": ["The gradients are for atoms at rest. Vzz is the tensor's principal value of largest size. A coupling is the size of eQVzz/h, for the isotope's tabulated quadrupole moment Q (Stone, IAEA, INDC(NDS)-0833, 2021). A site's number counts its element's sites in the structure's order.", "Spin–orbit coupling is left out, which can move the gradients at and beside Au, Sn and Sb. In our tests it moved some heavy elements' by next to nothing, and Bi's in Bi₂Se₃ by over half."], "caution": "Some of these results are doubtful; see the notes after them.", "values": {"sites": {"Au1": {"Vzz_1e21_V_per_m2": -13.6, "asymmetry": 0.36, "Vzz_axis": "at 32° to its shortest bond (to Sb)", "isotope": "197Au", "quadrupole_coupling_size_MHz": 179, "highest_NQR_line_MHz": 91.7}, "Au2": {"Vzz_1e21_V_per_m2": 11.3, "asymmetry": 0.95, "Vzz_axis": "towards a neighbouring Au", "isotope": "197Au", "quadrupole_coupling_size_MHz": 149, "highest_NQR_line_MHz": 84.8}, "Au3": {"Vzz_1e21_V_per_m2": -6.89, "asymmetry": 0.52, "Vzz_axis": "at 81° to its shortest bond (to Sb)", "isotope": "197Au", "quadrupole_coupling_size_MHz": 91.2, "highest_NQR_line_MHz": 47.6}, "Au4": {"Vzz_1e21_V_per_m2": 17.6, "asymmetry": 0.83, "Vzz_axis": "towards a neighbouring Sn", "isotope": "197Au", "quadrupole_coupling_size_MHz": 233, "highest_NQR_line_MHz": 129}, "Sn": {"Vzz_1e21_V_per_m2": 10.8, "asymmetry": 0.63}, "Sb": {"Vzz_1e21_V_per_m2": -2.57, "asymmetry": 0.47, "isotope": "121Sb", "quadrupole_coupling_size_MHz": 33.7, "highest_NQR_line_MHz": 9.73}}}, "structure": {"cell": {"a": 3.985, "b": 6.684, "c": 9.178, "alpha": 108.6, "beta": 96.99, "gamma": 88.36}, "sites": [["Au", "2i", 0.1803, 0.076, 0.7336], ["Au", "2i", 0.2794, 0.6398, 0.0839], ["Au", "2i", 0.3648, 0.1792, 0.4461], ["Au", "2i", 0.4522, 0.7212, 0.8166], ["Sn", "1a", 0, 0, 0], ["Sb", "2i", 0.1121, 0.5955, 0.3567]], "relaxed_in": "r²SCAN", "starting_structure": "a calculated one from the Alexandria database"}, "ground_state": {"method": "r²SCAN", "program": "dft", "energy_above_hull_meV_per_atom": 76, "magnetic_order": "none"}, "notes_on_the_results": {"notes": ["By Löwdin's projections in the DFT code, Au1's d orbitals hold 9.70 electrons, and dxy + dx²−y² − (dxz + dyz)/2 − dz² is +0.03, with z along the axis of Vzz; Au2's d orbitals hold 9.72 electrons, and dxy + dx²−y² − (dxz + dyz)/2 − dz² is −0.07, with z along the axis of Vzz; Au4's d orbitals hold 9.69 electrons, and dxy + dx²−y² − (dxz + dyz)/2 − dz² is +0.01, with z along the axis of Vzz. These counts move charge from anions to cations, so they compare only between sites with like neighbours, and to about 0.03 electron. A positive imbalance makes Vzz more positive, but uneven p orbitals, which aren't counted, often outweigh it.", "The gradient at Au1, Au2, Au3 and Au4 is less sure than the known error says. Those of linear gold(I) were 11 to 38% too small, and those of square-planar gold(III) up to 1.9 mm/s off, most of all where the measured one is near zero.", "At Sn and Sb, a coarser mesh of k-points may change the gradient by up to a quarter, or by 0.04 × 10²¹ V/m² where it is small.", "Where the asymmetry is near 1, Vzz's sign and axis say little."]}, "run_times": {"this_property": ["r²SCAN single point with electric field gradients (11 atoms, 864 k-points): 2.0 min on 16 vCPUs (Intel Xeon).", "r²SCAN single point with electric field gradients on a coarser k-mesh as a check (11 atoms, 420 k-points): 34 s on 16 vCPUs (Intel Xeon).", "r²SCAN single point (11 atoms, 420 k-points): 42 s on 16 vCPUs (Intel Xeon).", "Together these used 52 vCPU-minutes."]}}